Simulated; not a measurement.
{"formula": "Pd6BiSb", "space_group": "P4/mmm", "property": "Bader charges", "method": {"name": "r²SCAN, with Bader's analysis of the density", "program": "our DFT code", "known_error": "In our tests on over 100 crystals, our DFT code's and VASP's mean charges of an element differed by 0.01 e in the median, and by about 0.3 e at most, in perchlorates, where our DFT code's match a calculation with all the electrons."}, "notes": ["A Bader charge is not an oxidation state: in a salt it's usually smaller, and in an alloy it also counts how the atoms share the space.", "Our own script averages the atoms' charges, and gives any maximum of the density on a bond between two like atoms of a non-metal or metalloid to those atoms.", "Electrons between the atoms, as in an electride, count as an atom's unless the density has a maximum there.", "The values leave out spin–orbit coupling."], "values": {"mean_charges_e": {"Pd": -0.21, "Bi": 0.65, "Sb": 0.59}, "mean_basin_volumes_Å3": {"Pd": 16.3, "Bi": 18.9, "Sb": 17.6}}, "structure": {"cell": {"a": 5.764, "c": 4.042}, "sites": [["Pd", "2e", 0, 0.5, 0.5], ["Pd", "4j", 0.2561, 0.2561, 0], ["Bi", "1b", 0, 0, 0.5], ["Sb", "1d", 0.5, 0.5, 0.5]], "relaxed_in": "r²SCAN", "starting_structure": "a calculated one from the Alexandria database"}, "ground_state": {"method": "r²SCAN", "program": "our DFT code", "energy_above_hull_meV_per_atom": 55, "magnetic_order": "none"}, "run_times": {"this_property": ["Our DFT code, r²SCAN single point with Bader charges (8 atoms, 648 k-points): 38 s on 4 vCPUs (Intel Xeon)."]}}